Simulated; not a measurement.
{"formula": "NdFe3(BO3)4", "space_group": "R32", "property": "orbital make-up of the electronic states", "method": {"name": "r²SCAN+U (U = 2.5 eV on Fe), with Löwdin's projections of the states", "program": "our DFT code", "known_error": "In our tests on eleven compounds of Cr to Ni, VASP's U, which acts on other orbitals than our DFT code's, gave the d states 1 to 9 points more of the valence edge, in one made the lowest empty state another band's, and moved the d states' centre up by up to 0.4 eV and the anion's p down by up to 0.6 in the five where those were compared, while another choice of orbitals often changes a share by 10 to 60% of itself."}, "notes": ["Our DFT code projects the states on free atoms' orbitals, made orthogonal by Löwdin's method, and our own script averages over energy, so counts and shares are approximate.", "A shell's centre is the mean energy of the middle 80% of its filled states, over all its element's atoms, and its marks are the means around their 10% and 90% points. Its count includes its share of the bonds, so a formally empty shell has one too.", "What a shell has below the lowest energy that is counted, as in the 2s bands of N, O and F, is left out, so its count can be short.", "Energies are from the valence-band top, and states are counted down to −12 eV. A shell may have gaps between its marks, so its centre is a mean and needn't be a level. Weight in a distant band can pull a mark far out, and the centre too.", "The U lowers the filled states of the shell that it acts on and raises the empty ones, so these figures depend on its size.", "The shares of the highest filled and the lowest empty state are means over any states that are degenerate with them. Those within 0.3 eV can differ, since a flatter band nearby can outweigh that state.", "The rest of the states lies in shells that aren't named, such as most elements' outer s, or in no orbital, as between the atoms. Most metals' empty p shells aren't projected on, so their neighbours' counts and shares take in part of that weight.", "The d shell of Nd is wide enough to take in part of the neighbours' states, so its weight in the filled states can be too high.", "The remaining notes are on the crystal's structure and ground state.", "Nd is calculated as trivalent, with its 4f electrons held in the core, so their moment and levels are left out. Its PAW file is pslibrary's, regenerated with an added f projector that was set by agreement with VASP.", "In our tests on oxides, the gap in r²SCAN with a U missed measured ones by 0.5 eV on average, and was about as often too wide as too narrow.", "r²SCAN+U can choose the wrong magnetic order, or give one to a crystal that really has none."], "structure": {"cell": {"a": 9.614, "c": 7.643}, "sites": [["Nd", "3a", 0, 0, 0], ["Fe", "9d", 0.5497, 0, 0], ["B", "3b", 0, 0, 0.5], ["B", "9e", 0.4472, 0, 0.5], ["O", "9e", 0.5906, 0, 0.5], ["O", "9e", 0.8564, 0, 0.5], ["O", "18f", 0.0249, 0.214, 0.1854]], "relaxed_in": "r²SCAN+U (U = 2.5 eV on Fe)", "starting_structure": "a measured one from the Crystallography Open Database"}, "values": {"filled_shells": {"Nd 5d": {"electrons_per_atom": 1.1, "centre_eV": -3.4, "lower_mark_eV": -6.2, "upper_mark_eV": -1.4}, "Fe 3d": {"electrons_per_atom": 5.6, "centre_eV": -5.89, "lower_mark_eV": -7.6, "upper_mark_eV": -2.0}, "B 2p": {"electrons_per_atom": 1.0, "centre_eV": -4.8, "lower_mark_eV": -6.8, "upper_mark_eV": -2.6}, "O 2p": {"electrons_per_atom": 5.0, "centre_eV": -3.17, "lower_mark_eV": -6.7, "upper_mark_eV": -0.8}}, "shares_within_0.3_eV_of_the_valence_band_top_percent": {"O 2p": 88, "Fe 3d": 9, "Nd 5d": 1, "the rest": 2}, "shares_within_0.3_eV_of_the_conduction_band_bottom_percent": {"Fe 3d": 92, "O 2p": 6, "B 2p": 1, "the rest": 1}, "shares_of_the_highest_filled_state_percent": {"O 2p": 89, "Fe 3d": 8, "Nd 5d": 1, "the rest": 2}, "shares_of_the_lowest_empty_state_percent": {"Fe 3d": 92, "O 2p": 4, "B 2p": 2, "Nd 5d": 1, "the rest": 1}}, "ground_state": {"method": "r²SCAN+U", "program": "our DFT code", "energy_above_hull_meV_per_atom": 15, "magnetic_order_without_4f_moments": "antiferromagnetic"}, "run_times": {"this_property": ["Our DFT code, r²SCAN+U single point with density of states (40 atoms, 4×4×4 k-mesh, 8×8×8 k-mesh for the density of states, spin-polarised): 1.7 min on 16 vCPUs (AMD EPYC)."]}}